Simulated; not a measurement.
{"material": "amorphous Hf₀.₆Mg₀.₄O₁.₆ on monolayer MoTe₂", "family": "amorphous insulators on monolayer channels", "design": {"channel": "MoTe2", "host": "Hf", "guest": "Mg", "share": 0.4, "nitrogen": 0}, "what": "one periodic stack of amorphous Hf₀.₆Mg₀.₄O₁.₆ and monolayer MoTe₂, with two interfaces", "formula": "Hf34Mg23Mo12H8O95Te24", "method": "A stack is periodic, with one perfect trigonal prismatic sheet of 12 formula units between the two faces of a film of the insulator. The film was melted and quenched alone by the learned potential PET-MAD, with every mass set to 25 u, and four hydrogens on each face, which extra anions balance (two H₂O in an oxide). Restraints kept it within 21 Å, the anions apart, and each hydrogen on an anion near its face. That potential, with D3's dispersion, laid the sheet on the film and set the stack's height. Then r²SCAN+rVV10 relaxed its atoms for up to about eight steps at Γ, and r²SCAN at one other k-point lined up the sheet and the film's middle by the potentials at their atoms. The insulator's edges are medians over 6 cells of the glass alone, which PET-MAD quenched and r²SCAN relaxed. They are from PBE0 with 1/ε∞ of exact exchange, in one snapshot of PET-MAD's zero-point and 300 K vibrations. The sheet is cut from the 2H crystal, as r²SCAN+rVV10 relaxes that. Its edges are the free sheet's in HSE06, each moved as spin–orbit coupling moves r²SCAN's. The code is our DFT code, but for the crystal, the spin–orbit shifts and the glass's ε∞, which are VASP's.", "check_against_measurements": {"summary": "This method failed its check, against 20 barriers for holes by photoemission on MoS₂ and WS₂ of one or more layers. A change of insulator was 1.31 eV off (root mean square), where 0.5 was allowed and predicting no change gives 1.28. The values were 1.0 eV off, and the worst, one each of TiO₂ and ZnO, 2.5 eV. Three changes of channel on silica were 0.95 eV off, against 0.57. Six conduction edges by internal photoemission were from 0.4 eV too low to 1.4 eV too high. These figures are from before hydrogen was tethered to the anions in the melt. The channel's gap, which the barrier for electrons subtracts, is unchecked, as are the density, the permittivity and the bonds.", "properties": {}}, "caveats": ["The barriers rest on the dipoles of the film's faces, which the potential and the assumed amount of hydrogen set, and the standard errors leave that out. The potential feels no long-range field, and nothing keeps a film unpolarised. So a stack's barriers are for the film's middle, between faces whose own can differ by 2 eV. An insulator that is grown on a sheet may meet it quite differently, and its screening of the sheet's gap isn't included.", "A stack has a gap if r²SCAN gives it over 0.3 eV at its one k-point. The others are averaged in, and the mean is unsound if they are the majority.", "By our own rule, a cell is partly crystallised if its cations' strongest Bragg peak is over half a perfect crystal's. Glassy ones have 0.15 to 0.4 of it, and some lie between.", "The hybrid's gaps of these glasses can miss those of real films by about 2 eV either way. Silica's is 9.9 eV against a measured 8.9 (Afanas'ev and Stesmans, 2000).", "The quick quench leaves defects in some films, such as molecules of water, or silicon with under four anions."], "this_stack": {"electron_barrier_ev": 2.611, "hole_barrier_ev": 2.255, "r2scan_gap_at_one_k_point_ev": 1.518}, "mean_of_all_stacks": {"electron_barrier_ev": 2.439, "hole_barrier_ev": 2.426, "percent_with_a_gap": 100.0}, "partly_crystallised": false, "strongest_bragg_peak_of_the_cations": 0.187, "closest_pair_across_without_hydrogen": {"atoms": "Te–O", "angstrom": 3.19}, "hydrogens_on_no_anion": 0, "quench_ps": 14.7, "structure_from_learned_potential": {"lattice_angstrom": [[12.271, 0.0, 0.0], [-6.135, 10.627, 0.0], [0.0, 0.0, 26.222]], "sites_fractional": [["Mo", 0.1643, 0.6559, 0.0695], ["Te", 0.832, 0.3225, 0.0009], ["Te", 0.8313, 0.3229, 0.1379], ["Mo", 0.3341, 0.9892, 0.0677], ["Te", 0.9979, 0.6555, 0.0007], ["Te", 0.9981, 0.6561, 0.1381], ["Mo", 0.1653, 0.1563, 0.069], ["Te", 0.831, 0.8222, 0.001], ["Te", 0.8293, 0.8189, 0.1377], ["Mo", 0.3307, 0.4882, 0.0688], ["Te", 0.9942, 0.1523, 0.0032], ["Te", 0.9978, 0.1556, 0.1379], ["Mo", 0.4979, 0.8215, 0.0688], ["Te", 0.1632, 0.4881, 0.0011], ["Te", 0.165, 0.4895, 0.138], ["Mo", 0.4976, 0.3221, 0.0689], ["Te", 0.1647, 0.9891, 0.0003], ["Te", 0.1694, 0.9892, 0.1352], ["Mo", 0.6637, 0.6541, 0.0688], ["Te", 0.3305, 0.3214, 0.0001], ["Te", 0.3312, 0.3225, 0.1373], ["Mo", 0.8289, 0.9863, 0.0704], ["Te", 0.4973, 0.6545, 0.9998], ["Te", 0.4973, 0.6546, 0.1373], ["Mo", 0.6656, 0.1559, 0.0693], ["Te", 0.331, 0.8206, 0.0001], ["Te", 0.3322, 0.8227, 0.137], ["Mo", 0.8316, 0.4895, 0.0694], ["Te", 0.5, 0.1567, 0.0], ["Te", 0.4982, 0.1553, 0.1372], ["Mo", 0.9977, 0.8218, 0.0689], ["Te", 0.6645, 0.4879, 0.0005], ["Te", 0.6638, 0.4884, 0.1377], ["Mo", 0.9978, 0.323, 0.0699], ["Te", 0.6653, 0.9887, 0.001], ["Te", 0.6631, 0.988, 0.138], ["Mg", 0.1762, 0.4855, 0.5756], ["O", 0.2221, 0.8146, 0.4706], ["O", 0.8073, 0.8388, 0.6702], ["O", 0.428, 0.9997, 0.6314], ["Mg", 0.2024, 0.2926, 0.3555], ["Hf", 0.1548, 0.9322, 0.3671], ["O", 0.2799, 0.2658, 0.2708], ["O", 0.0333, 0.1224, 0.6336], ["O", 0.3852, 0.418, 0.3623], ["O", 0.1526, 0.2412, 0.7771], ["O", 0.8538, 0.1924, 0.3558], ["Hf", 0.3973, 0.5269, 0.6617], ["O", 0.4748, 0.3495, 0.4428], ["O", 0.8244, 0.4161, 0.7644], ["Mg", 0.1519, 0.0861, 0.285], ["Hf", 0.1638, 0.3263, 0.4838], ["O", 0.0818, 0.9087, 0.4404], ["O", 0.2459, 0.5467, 0.8676], ["Hf", 0.3063, 0.0746, 0.6636], ["Hf", 0.7807, 0.7911, 0.5251], ["O", 0.0108, 0.9482, 0.3374], ["Hf", 0.9238, 0.4456, 0.5122], ["Hf", 0.6423, 0.2123, 0.4801], ["O", 0.2092, 0.456, 0.3139], ["O", 0.0912, 0.456, 0.6434], ["O", 0.5952, 0.0398, 0.4405], ["Mg", 0.6856, 0.5135, 0.5187], ["O", 0.3407, 0.4777, 0.4752], ["Hf", 0.5349, 0.3276, 0.6057], ["O", 0.2468, 0.1579, 0.7129], ["O", 0.8214, 0.9471, 0.5798], ["Hf", 0.7043, 0.6239, 0.639], ["Mg", 0.2298, 0.6327, 0.8035], ["Mg", 0.9373, 0.3392, 0.7667], ["Mg", 0.216, 0.2673, 0.6115], ["O", 0.5713, 0.6924, 0.6681], ["O", 0.743, 0.5799, 0.7107], ["O", 0.2099, 0.7493, 0.6551], ["O", 0.8851, 0.7378, 0.6077], ["O", 0.9629, 0.5532, 0.5779], ["Mg", 0.9455, 0.598, 0.322], ["O", 0.7103, 0.4876, 0.5972], ["Mg", 0.9189, 0.8388, 0.2795], ["O", 0.347, 0.6431, 0.6991], ["Mg", 0.4834, 0.9892, 0.7057], ["Hf", 0.9278, 0.6043, 0.752], ["Hf", 0.1502, 0.3564, 0.8305], ["Hf", 0.0557, 0.156, 0.7134], ["O", 0.6281, 0.2492, 0.4041], ["O", 0.1363, 0.2868, 0.8999], ["O", 0.6225, 0.1341, 0.7424], ["O", 0.9603, 0.9977, 0.7499], ["O", 0.9827, 0.9103, 0.53], ["O", 0.9269, 0.2102, 0.7181], ["O", 0.3296, 0.9815, 0.7237], ["O", 0.0963, 0.3047, 0.4132], ["O", 0.238, 0.1451, 0.3757], ["O", 0.942, 0.1295, 0.5026], ["Hf", 0.206, 0.6423, 0.4687], ["Hf", 0.5147, 0.8334, 0.368], ["Hf", 0.6461, 0.297, 0.727], ["Hf", 0.6365, 0.5587, 0.7768], ["O", 0.5127, 0.8541, 0.5981], ["Mg", 0.7317, 0.4339, 0.4059], ["O", 0.3355, 0.2014, 0.6017], ["O", 0.6779, 0.7472, 0.7658], ["Mg", 0.3801, 0.2433, 0.5069], ["O", 0.856, 0.2904, 0.4563], ["Mg", 0.7512, 0.1272, 0.697], ["O", 0.1428, 0.5444, 0.4014], ["Mg", 0.4662, 0.5416, 0.5374], ["O", 0.5898, 0.2176, 0.5608], ["O", 0.4764, 0.2281, 0.3234], ["Hf", 0.3986, 0.9495, 0.4561], ["Mg", 0.6655, 0.1215, 0.368], ["O", 0.5057, 0.2328, 0.6748], ["Hf", 0.6819, 0.6547, 0.3263], ["O", 0.336, 0.4082, 0.8211], ["Mg", 0.4091, 0.0421, 0.3109], ["Hf", 0.9194, 0.1532, 0.5745], ["O", 0.0245, 0.6115, 0.4763], ["O", 0.0136, 0.9821, 0.2365], ["O", 0.3901, 0.7835, 0.426], ["Hf", 0.3439, 0.3321, 0.7529], ["O", 0.3782, 0.7141, 0.3183], ["O", 0.3482, 0.006, 0.39], ["O", 0.5858, 0.5847, 0.8507], ["Mg", 0.1777, 0.8309, 0.7237], ["O", 0.9182, 0.0219, 0.4208], ["O", 0.8842, 0.4604, 0.3724], ["Hf", 0.4985, 0.5181, 0.4247], ["O", 0.4451, 0.1367, 0.4731], ["O", 0.5393, 0.5449, 0.2825], ["Hf", 0.7715, 0.0348, 0.4587], ["Hf", 0.4172, 0.2026, 0.3951], ["O", 0.608, 0.612, 0.4869], ["Hf", 0.9593, 0.3535, 0.3929], ["O", 0.1202, 0.4626, 0.7749], ["Hf", 0.9182, 0.4209, 0.6324], ["O", 0.7071, 0.8693, 0.4832], ["Mg", 0.4223, 0.5818, 0.8452], ["O", 0.9959, 0.7795, 0.7155], ["O", 0.3372, 0.4919, 0.5912], ["Hf", 0.8604, 0.8197, 0.7388], ["O", 0.5439, 0.6765, 0.3722], ["O", 0.2074, 0.1927, 0.4895], ["O", 0.2603, 0.3588, 0.6874], ["O", 0.116, 0.7502, 0.3538], ["O", 0.0421, 0.1661, 0.313], ["O", 0.4718, 0.5316, 0.7429], ["O", 0.0983, 0.4584, 0.5019], ["O", 0.0619, 0.5568, 0.2875], ["Hf", 0.6671, 0.8651, 0.6296], ["O", 0.8393, 0.6627, 0.2984], ["O", 0.5959, 0.9107, 0.7037], ["O", 0.5249, 0.983, 0.3303], ["O", 0.8482, 0.6785, 0.5004], ["O", 0.7463, 0.4088, 0.4863], ["O", 0.272, 0.6652, 0.5446], ["O", 0.772, 0.8455, 0.3114], ["O", 0.5215, 0.4647, 0.6474], ["O", 0.764, 0.3001, 0.6713], ["O", 0.1321, 0.9324, 0.6424], ["O", 0.8937, 0.3104, 0.5701], ["O", 0.4167, 0.7114, 0.8019], ["Hf", 0.5819, 0.0526, 0.5819], ["O", 0.1193, 0.6795, 0.7659], ["Mg", 0.0463, 0.0378, 0.4718], ["O", 0.6628, 0.5421, 0.3855], ["Hf", 0.192, 0.6397, 0.3357], ["Mg", 0.1644, 0.5852, 0.6972], ["Hf", 0.319, 0.816, 0.5881], ["Hf", 0.0378, 0.7323, 0.6275], ["Mg", 0.4493, 0.3631, 0.2996], ["O", 0.7081, 0.1016, 0.5227], ["Hf", 0.0408, 0.7883, 0.4977], ["Hf", 0.5163, 0.74, 0.7384], ["O", 0.7325, 0.0684, 0.626], ["O", 0.1456, 0.8018, 0.5638], ["O", 0.2353, 0.9852, 0.2968], ["O", 0.537, 0.3642, 0.7677], ["Hf", 0.8802, 0.0154, 0.3498], ["O", 0.7031, 0.9613, 0.3827], ["O", 0.4994, 0.3965, 0.5424], ["O", 0.9506, 0.2733, 0.8324], ["O", 0.6486, 0.7047, 0.5808], ["Mg", 0.9733, 0.9366, 0.6114], ["O", 0.8335, 0.668, 0.7958], ["O", 0.4291, 0.9486, 0.5327], ["O", 0.1107, 0.2957, 0.5627], ["Mg", 0.3995, 0.5605, 0.3185], ["O", 0.9694, 0.5735, 0.6792], ["H", 0.0219, 0.2186, 0.2926], ["H", 0.2547, 0.305, 0.2454], ["H", 0.0308, 0.9741, 0.2016], ["H", 0.1603, 0.4467, 0.2837], ["H", 0.218, 0.537, 0.9027], ["H", 0.0588, 0.2341, 0.9175], ["H", 0.6575, 0.6492, 0.8686], ["H", 0.8936, 0.1981, 0.8503]]}, "structure_after_r2scan": {"lattice_angstrom": [[12.271, 0.0, 0.0], [-6.135, 10.627, 0.0], [0.0, 0.0, 26.222]], "sites_fractional": [["Mo", 0.126, 0.5864, 0.0645], ["Te", 0.7923, 0.2482, 0.9939], ["Te", 0.7933, 0.2482, 0.1331], ["Mo", 0.2997, 0.9148, 0.0627], ["Te", 0.9593, 0.5803, 0.9942], ["Te", 0.9583, 0.5812, 0.1336], ["Mo", 0.1262, 0.0854, 0.0628], ["Te", 0.7916, 0.7479, 0.9941], ["Te", 0.7929, 0.7479, 0.1334], ["Mo", 0.2969, 0.4144, 0.0631], ["Te", 0.9569, 0.0797, 0.9949], ["Te", 0.9596, 0.0825, 0.1327], ["Mo", 0.4557, 0.7436, 0.0637], ["Te", 0.1262, 0.4168, 0.9973], ["Te", 0.1262, 0.4144, 0.1309], ["Mo", 0.456, 0.2439, 0.0637], ["Te", 0.1265, 0.9137, 0.996], ["Te", 0.1279, 0.913, 0.1274], ["Mo", 0.6259, 0.5852, 0.0637], ["Te", 0.2939, 0.2479, 0.9937], ["Te", 0.292, 0.2471, 0.1323], ["Mo", 0.7953, 0.9136, 0.064], ["Te", 0.4596, 0.5814, 0.9939], ["Te", 0.459, 0.5805, 0.1331], ["Mo", 0.6267, 0.0856, 0.0636], ["Te", 0.2929, 0.7468, 0.9943], ["Te", 0.2939, 0.7488, 0.1334], ["Mo", 0.7964, 0.4144, 0.0637], ["Te", 0.4612, 0.0826, 0.9938], ["Te", 0.4599, 0.0812, 0.133], ["Mo", 0.9536, 0.7421, 0.063], ["Te", 0.6262, 0.4148, 0.9965], ["Te", 0.6259, 0.4147, 0.131], ["Mo", 0.9552, 0.2452, 0.0631], ["Te", 0.6258, 0.9144, 0.9967], ["Te", 0.6257, 0.9145, 0.1312], ["Mg", 0.1837, 0.5027, 0.5764], ["O", 0.232, 0.8341, 0.4718], ["O", 0.8122, 0.8507, 0.6718], ["O", 0.4357, 0.0172, 0.6324], ["Mg", 0.2101, 0.309, 0.3559], ["Hf", 0.1639, 0.9521, 0.3675], ["O", 0.2891, 0.2825, 0.2706], ["O", 0.0418, 0.1425, 0.6351], ["O", 0.394, 0.4343, 0.3636], ["O", 0.1617, 0.2578, 0.7792], ["O", 0.8618, 0.2096, 0.357], ["Hf", 0.4033, 0.5417, 0.664], ["O", 0.485, 0.3686, 0.4446], ["O", 0.8335, 0.4333, 0.7664], ["Mg", 0.1597, 0.1027, 0.2842], ["Hf", 0.1712, 0.3439, 0.4841], ["O", 0.0894, 0.9261, 0.4407], ["O", 0.2516, 0.5551, 0.8714], ["Hf", 0.3151, 0.0927, 0.6651], ["Hf", 0.7902, 0.8088, 0.5273], ["O", 0.02, 0.9681, 0.3372], ["Hf", 0.9333, 0.4656, 0.5127], ["Hf", 0.6525, 0.2308, 0.4815], ["O", 0.2188, 0.4713, 0.3146], ["O", 0.0971, 0.4734, 0.6442], ["O", 0.6053, 0.0581, 0.4417], ["Mg", 0.6934, 0.531, 0.5201], ["O", 0.3477, 0.4956, 0.4761], ["Hf", 0.5436, 0.3459, 0.6071], ["O", 0.2596, 0.1765, 0.7157], ["O", 0.8296, 0.9649, 0.582], ["Hf", 0.7115, 0.6416, 0.6411], ["Mg", 0.2374, 0.6423, 0.8043], ["Mg", 0.9456, 0.3556, 0.7718], ["Mg", 0.2244, 0.2864, 0.6116], ["O", 0.5767, 0.7081, 0.67], ["O", 0.7515, 0.5963, 0.7123], ["O", 0.2172, 0.767, 0.6558], ["O", 0.8931, 0.7566, 0.6084], ["O", 0.9708, 0.5717, 0.5783], ["Mg", 0.9551, 0.6154, 0.3234], ["O", 0.7185, 0.5061, 0.5986], ["Mg", 0.9281, 0.8563, 0.28], ["O", 0.3528, 0.6577, 0.7016], ["Mg", 0.4919, 0.0066, 0.7069], ["Hf", 0.935, 0.6205, 0.7526], ["Hf", 0.158, 0.3661, 0.8348], ["Hf", 0.0664, 0.179, 0.7144], ["O", 0.6354, 0.2669, 0.4056], ["O", 0.1344, 0.2646, 0.8979], ["O", 0.6308, 0.1516, 0.7439], ["O", 0.9717, 0.0167, 0.7487], ["O", 0.9922, 0.9291, 0.5311], ["O", 0.9357, 0.2292, 0.7215], ["O", 0.3378, 0.9978, 0.725], ["O", 0.1045, 0.3219, 0.4133], ["O", 0.2461, 0.1636, 0.3761], ["O", 0.9507, 0.1471, 0.5033], ["Hf", 0.2152, 0.6614, 0.4692], ["Hf", 0.5233, 0.8507, 0.3685], ["Hf", 0.6542, 0.314, 0.7286], ["Hf", 0.6458, 0.5766, 0.7784], ["O", 0.5208, 0.8713, 0.5994], ["Mg", 0.7404, 0.4519, 0.407], ["O", 0.3434, 0.2192, 0.604], ["O", 0.6862, 0.7637, 0.7667], ["Mg", 0.3887, 0.2605, 0.5084], ["O", 0.8645, 0.3076, 0.4573], ["Mg", 0.7612, 0.1468, 0.699], ["O", 0.1515, 0.5632, 0.4021], ["Mg", 0.4728, 0.5594, 0.5389], ["O", 0.5983, 0.235, 0.5621], ["O", 0.4862, 0.2466, 0.3248], ["Hf", 0.408, 0.9683, 0.457], ["Mg", 0.6729, 0.1404, 0.3688], ["O", 0.5146, 0.2498, 0.6761], ["Hf", 0.6913, 0.6728, 0.3272], ["O", 0.3455, 0.4237, 0.8243], ["Mg", 0.418, 0.0608, 0.3124], ["Hf", 0.9258, 0.1709, 0.5748], ["O", 0.034, 0.6309, 0.4773], ["O", 0.0354, 0.9846, 0.2319], ["O", 0.3986, 0.8021, 0.4261], ["Hf", 0.3526, 0.3482, 0.7555], ["O", 0.3879, 0.7314, 0.3188], ["O", 0.3565, 0.0252, 0.3912], ["O", 0.5964, 0.6016, 0.8529], ["Mg", 0.1861, 0.847, 0.725], ["O", 0.9279, 0.0409, 0.4209], ["O", 0.8925, 0.4774, 0.3737], ["Hf", 0.508, 0.5366, 0.4259], ["O", 0.4543, 0.1545, 0.4743], ["O", 0.5491, 0.563, 0.2835], ["Hf", 0.7809, 0.0524, 0.459], ["Hf", 0.4264, 0.222, 0.3965], ["O", 0.6156, 0.6291, 0.4888], ["Hf", 0.9679, 0.3709, 0.3938], ["O", 0.1285, 0.4718, 0.7789], ["Hf", 0.9248, 0.4396, 0.6327], ["O", 0.7194, 0.8887, 0.4849], ["Mg", 0.4316, 0.5959, 0.8493], ["O", 0.0044, 0.7965, 0.7163], ["O", 0.3436, 0.5072, 0.5936], ["Hf", 0.8698, 0.838, 0.7401], ["O", 0.5529, 0.6942, 0.3735], ["O", 0.2165, 0.2115, 0.4901], ["O", 0.2658, 0.3733, 0.6895], ["O", 0.127, 0.7696, 0.3546], ["O", 0.0469, 0.1813, 0.3101], ["O", 0.4792, 0.5473, 0.7449], ["O", 0.1064, 0.4763, 0.502], ["O", 0.0721, 0.5732, 0.2888], ["Hf", 0.6736, 0.8816, 0.6316], ["O", 0.8487, 0.6804, 0.2998], ["O", 0.6016, 0.9254, 0.7059], ["O", 0.5329, 0.0007, 0.3315], ["O", 0.857, 0.6967, 0.5013], ["O", 0.755, 0.4269, 0.4876], ["O", 0.2802, 0.683, 0.5456], ["O", 0.7811, 0.8639, 0.3108], ["O", 0.5293, 0.4817, 0.6497], ["O", 0.7714, 0.3196, 0.6724], ["O", 0.1406, 0.9517, 0.6437], ["O", 0.9012, 0.3286, 0.5708], ["O", 0.4247, 0.7234, 0.8048], ["Hf", 0.5909, 0.0704, 0.583], ["O", 0.1268, 0.6911, 0.7656], ["Mg", 0.0547, 0.0558, 0.4725], ["O", 0.6714, 0.5601, 0.3866], ["Hf", 0.2022, 0.6592, 0.3366], ["Mg", 0.172, 0.6046, 0.6971], ["Hf", 0.3268, 0.8349, 0.5883], ["Hf", 0.0453, 0.751, 0.6285], ["Mg", 0.4576, 0.3802, 0.3006], ["O", 0.7177, 0.1182, 0.5244], ["Hf", 0.0498, 0.8072, 0.4983], ["Hf", 0.5233, 0.7547, 0.7406], ["O", 0.7398, 0.0856, 0.6283], ["O", 0.1543, 0.8216, 0.5648], ["O", 0.2447, 0.0037, 0.2971], ["O", 0.5464, 0.382, 0.7696], ["Hf", 0.8881, 0.0334, 0.3501], ["O", 0.7117, 0.9772, 0.3834], ["O", 0.5055, 0.414, 0.5447], ["O", 0.9593, 0.2954, 0.8386], ["O", 0.6565, 0.7222, 0.5829], ["Mg", 0.9833, 0.9566, 0.6126], ["O", 0.8435, 0.6864, 0.7968], ["O", 0.4387, 0.9669, 0.5336], ["O", 0.1176, 0.3134, 0.5631], ["Mg", 0.4084, 0.5776, 0.3197], ["O", 0.9747, 0.591, 0.6796], ["H", 0.0284, 0.2392, 0.2926], ["H", 0.2622, 0.3242, 0.2469], ["H", 0.0853, 0.9617, 0.2108], ["H", 0.1667, 0.4647, 0.2857], ["H", 0.224, 0.558, 0.9056], ["H", 0.0582, 0.1888, 0.907], ["H", 0.6671, 0.6629, 0.8724], ["H", 0.9021, 0.2319, 0.8616]]}, "definitions": "The barrier for holes is the channel's valence edge less the insulator's, and that for electrons is the insulator's conduction edge less the channel's. By our own rule, the glass's valence edge passes over one filled level for every 20 anions, which in oxides usually puts it 0.2 to 0.7 eV under the highest, and with nitrogen can put it further. Its conduction edge passes over up to as many empty levels that are spread over fewer than ten atoms.", "run_times": ["r²SCAN and HSE06 on the channel in our DFT code, 2 runs (3 to 12 atoms): 17 to 235 s each on 16 vCPUs (AMD EPYC, Intel Xeon).", "melt, quench and vibrations of the glass with PET-MAD, 6 runs (104 atoms): 1,534 to 2,556 s each on 4 vCPUs (AMD EPYC).", "r²SCAN relaxation of the glass in our DFT code, 6 runs (104 atoms): 89 to 651 s each on 16 vCPUs (AMD EPYC, Intel Xeon).", "levels of the glass in our DFT code, once with HSE06 and twice with dielectric-dependent PBE0, 6 runs (104 atoms): 507 to 1,567 s each on 16 vCPUs (AMD EPYC, Intel Xeon).", "melt and quench of the film with PET-MAD, 16 runs (160 atoms): 1,097 to 3,594 s each on 4 vCPUs (AMD EPYC, Intel Xeon).", "relaxation of the sheet on the film with PET-MAD and D3, 16 runs (196 atoms): 483 to 743 s each on 4 vCPUs (AMD EPYC).", "r²SCAN+rVV10 relaxation of the stack in our DFT code, 16 runs (196 atoms): 129 to 332 s each on 16 vCPUs (AMD EPYC, Intel Xeon)."]}